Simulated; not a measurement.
{"formula": "Zr2Te3", "space_group": "C2/c", "property": "optical response and colour of a metal", "method": {"name": "r²SCAN+rVV10", "program": "dft", "known_error": "In our tests on 21 metals, its reflectance near 633 nm missed the measured one by 4 percentage points in the median, but by 19 to 28 in copper, TiN and AuAl₂, and in an earlier test by 38 in VN."}, "notes": ["The spectrum is that of independent particles, without local fields or spin–orbit coupling. The free electrons' damping isn't calculated, but taken as 0.1 eV. The transitions between bands are smeared by 0.1 eV, and their lifetimes, which would smooth peaks and dips, are left out.", "A reflectance is a flat surface's at normal incidence, and the colour is that of its mirror reflection in daylight. They and ε are means over polarisations. The film is free-standing and has that mean ε, and the sunlight is AM1.5G. The sphere is far smaller than the wavelength, and a value for a range is a mean over photon energy.", "The lowest plasmon is taken as the first energy at which ε₁ rises through zero with an ε₂ under 2, or under 5 if that zero is sharp. The strongest peak of energy loss can lie far higher. Over 8 eV ε₁ often grazes zero, so the plasmon can be many eV wide, and another zero could have counted. Its energy hasn't been tested against measurement."], "structure": {"cell": {"a": 7.106, "b": 12.104, "c": 6.919, "beta": 109.17}, "sites": [["Zr", "4e", 0, 0.2411, 0.25], ["Zr", "4e", 0, 0.9216, 0.25], ["Te", "4c", 0.25, 0.25, 0], ["Te", "8f", 0.2283, 0.4222, 0.4986]], "relaxed_in": "r²SCAN+rVV10", "starting_structure": "a calculated one from the Alexandria database"}, "values": {"unscreened_plasma_energy_of_free_electrons_eV": 3.5, "least_unscreened_plasma_energy_over_polarisations_eV": 2.47, "polarisation_of_plasmon_and_onset": "in the direction in which the crystal conducts best", "lowest_plasmon_eV": 17.34, "interband_onset_eV": null, "reflectance_percent": {"450 nm": 36, "550 nm": 37, "633 nm": 35, "650 nm": 35}, "permittivity_at_633_nm": {"ε1": 5.4, "ε2": 9.3}, "interband_ε2": {"0.5 eV": 23, "0.75 eV": 24, "1 eV": 17, "1.25 eV": 10, "1.5 eV": 7.7, "2 eV": 9.3, "3 eV": 8.2, "5 eV": 8.5}, "colour_CIELAB": {"L*": 67, "a*": -2, "b*": 1, "C*": 3}, "sunlight_absorbed_by_an_opaque_piece_percent": 56, "daylight_through_a_10_nm_film_percent": 40, "width_of_hyperbolic_range_eV": 0.0, "absorption_of_a_small_sphere_in_water_um2_per_um3": {"400 to 700 nm": 16, "700 to 1350 nm": 11}, "mean_interband_ε2_from_800_to_2500_nm": 16}, "ground_state": {"method": "r²SCAN+rVV10", "program": "dft", "energy_above_hull_meV_per_atom": 91, "magnetic_order": "none"}, "notes_on_the_results": {"notes": ["The free electrons' plasma energy is 3.50 eV (4.2 at 35° from c, 3.6 along b and 2.5 at 16° from a). The plasmon is given for light polarised in the direction in which the crystal conducts best. That polarisation's ε₁ first rises through zero at 1.40 eV, but with an ε₂ of 6.5 that is too damped to count as a plasmon. The lowest zero that is sharp, or has little loss, is the plasmon at 17.34 eV.", "Up to 8 eV, the mean ε₂ of the transitions between bands has a local peak of 10 at 2.4 eV. For light polarised in the direction in which the crystal conducts best, the ε₂ of the transitions between bands is already over 1 at 0.3 eV, the lowest energy that is looked at, so no onset is given. A clear window, in which it stays under 1 just above the plasmon, is looked for only where the plasmon lies under 5 eV.", "Between 0.5 and 5 eV, a small sphere of it in water absorbs with its most prominent peak at 1.32 eV, where its cross-section for each volume is 15 μm² per μm³ and ε is −0.77 + 6.3i for the polarisation that absorbs most. By 5 eV that cross-section has risen further, to 49. The sphere's plasmon needs ε₁ near −3.5 and a small ε₂.", "From 0.42 eV to 0.97 eV, ε₁ is negative for one polarisation and positive for another, and that is the widest of several such stretches. But to count as hyperbolic it has to be larger in size than ε₂ in both, and no such range is 0.05 eV wide. Within that stretch it comes nearest at 0.57 eV, where ε is −55 + 23i at 43° from c and 15 + 31i at 24° from a.", "The remaining notes are on the crystal's structure and ground state.", "Another structure of this formula, one from the Materials Project in space group R-3, lies 89 meV per atom below the crystal."]}, "run_times": {"this_property": ["r²SCAN+rVV10 single point with independent-particle optics (10 atoms, 252 k-points, 170 bands, k·p interpolation between the k-points): 74 s on 16 vCPUs (Intel Xeon)."]}}